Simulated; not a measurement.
{"formula": "Rh2MoO6", "space_group": "P4_2/mnm", "property": "Seebeck coefficient against doping and temperature", "of": {"carriers": "holes"}, "method": {"name": "Boltzmann equation at a constant relaxation time, on r²SCAN's bands with spin–orbit coupling", "program": "The DFT code and BoltzTraP2 26.3.1", "known_error": "In our tests on six undoped semimetals at 300 K, it had the wrong sign in four, and missed the measured coefficients by 9 to 177 μV/K. In later tests with the DFT code on ScAs and WSi₂, whose bands overlap by over 1 eV, it had the right signs, and missed their small coefficients by up to 7 μV/K. Our only test on a doped crystal whose bands overlap by over 0.1 eV in r²SCAN was Cu₃SbSe₄, which is really a semiconductor, and there it missed measured coefficients by up to 340 μV/K. Our checks add no k-points between the lines that a note describes, so a value can occasionally be off by several times what they show, above all where many bands cross near an edge, as in a supercell."}, "notes": ["Each mass is that of one parabolic band with as many holes and the same conductivity or Seebeck coefficient. Those are of the holes alone, and count the undoped crystal's own among them.", "The values without an axis are for grains of all orientations side by side.", "While one sign of carrier conducts, the coefficient depends on how the relaxation time changes with energy, and not on its length. The second set of values has scattering in proportion to the density of states, which in doped crystals missed measurements by more, nearly always falling short, and sometimes had the wrong sign. Among undoped semimetals it had the measured sign in CoSi, NbP, NbAs, TaAs and ScAs, but on r²SCAN's bands not in Fe₂VAl.", "Doping only moves the Fermi level in the static crystal's bands, which is crude at 10²¹ per cm³. Phonon drag and polarons are left out, and whether the crystal can be so doped or so heated isn't calculated."], "caution": "Some of these results are doubtful; see the notes after them.", "values": {"net_doping_per_cm3": [1e+18, 1e+19, 1e+20, 1e+21], "seebeck_coefficient_microvolt_per_K": {"300 K": [29, 29, 31, 41], "600 K": [-7, -6, -4, 18], "900 K": [-31, -31, -30, -14]}, "seebeck_coefficient_with_scattering_by_density_of_states_microvolt_per_K": {"300 K": [-64, -64, -64, -47], "600 K": [-59, -59, -59, -60], "900 K": [-77, -77, -77, -74]}, "seebeck_coefficient_by_axis_microvolt_per_K": {"a": {"300 K": [10, 11, 13, 27], "600 K": [-45, -45, -42, -15], "900 K": [-70, -70, -68, -52]}, "c": {"300 K": [58, 58, 59, 60], "600 K": [72, 72, 72, 71], "900 K": [72, 72, 72, 70]}}, "conductivity_over_relaxation_time_1e18_per_ohm_m_s": {"300 K": [27, 27, 28, 33], "600 K": [34, 34, 34, 35], "900 K": [43, 43, 42, 42]}, "conductivity_over_relaxation_time_by_axis_1e18_per_ohm_m_s": {"a": {"300 K": [25, 25, 25, 28], "600 K": [34, 34, 34, 33], "900 K": [47, 47, 46, 43]}, "c": {"300 K": [31, 31, 32, 42], "600 K": [33, 33, 34, 40], "900 K": [35, 35, 35, 39]}}, "undoped_seebeck_coefficient_microvolt_per_K": {"300 K": 29, "600 K": -7, "900 K": -31}, "undoped_seebeck_coefficient_with_scattering_by_density_of_states_microvolt_per_K": {"300 K": -64, "600 K": -59, "900 K": -77}, "undoped_seebeck_coefficient_by_axis_microvolt_per_K": {"a": {"300 K": 10, "600 K": -45, "900 K": -70}, "c": {"300 K": 58, "600 K": 72, "900 K": 72}}, "undoped_conductivity_over_relaxation_time_1e18_per_ohm_m_s": {"300 K": 27, "600 K": 34, "900 K": 43}, "undoped_conductivity_over_relaxation_time_by_axis_1e18_per_ohm_m_s": {"a": {"300 K": 25, "600 K": 34, "900 K": 47}, "c": {"300 K": 31, "600 K": 33, "900 K": 35}}, "undoped_carriers_of_each_sign_per_cm3": {"300 K": 7.9e+20, "600 K": 1.2e+21, "900 K": 1.7e+21}, "fermi_level_below_the_valence_band_top_eV": {"300 K": [0.04, 0.04, 0.04, 0.07], "600 K": [0.02, 0.02, 0.02, 0.05], "900 K": [0.0, 0.0, 0.01, 0.04]}, "conductivity_mass_in_electron_masses": {"300 K": [2.4, 2.4, 2.4, 2.6], "600 K": [3.0, 3.0, 3.1, 3.2], "900 K": [3.7, 3.7, 3.8, 3.9]}, "seebeck_mass_in_electron_masses": {"300 K": [5.9, 5.9, 5.9, 5.7], "600 K": [4.9, 4.9, 4.9, 4.8], "900 K": [4.1, 4.1, 4.1, 4.0]}, "highest_power_factor_over_relaxation_time_1e10_W_per_m_K2_s": {"300 K": 5.6, "600 K": 1.1}, "doping_at_that_power_factor_per_cm3": {"300 K": 1e+21, "600 K": 1e+21}, "seebeck_coefficient_at_that_power_factor_microvolt_per_K": {"300 K": 41, "600 K": 18}, "overlap_of_these_bands_eV": 0.22}, "structure": {"cell": {"a": 4.61, "c": 9.07}, "sites": [["Rh", "4e", 0, 0, 0.3314], ["Mo", "2a", 0, 0, 0], ["O", "4f", 0.3019, 0.3019, 0], ["O", "8j", 0.3033, 0.3033, 0.3435]], "relaxed_in": "r²SCAN", "starting_structure": "a measured one from the Crystallography Open Database"}, "ground_state": {"method": "r²SCAN", "program": "dft", "energy_above_hull_meV_per_atom": 0, "magnetic_order": "none"}, "notes_on_the_results": {"notes": ["The undoped crystal's own electrons and holes change the coefficient by 10 μV/K or more up to 10²¹ per cm³ at 300 K, up to 10²¹ at 600 K and up to 10²¹ at 900 K, and the second set's often at heavier doping and lower temperature too. Those values, of which some even have their sign reversed, hang on the overlap, and on giving electrons and holes the same relaxation time. r²SCAN can close a real gap. HSE06 gives these bands a gap of 0.63 eV.", "The bands have an overlap of 0.22 eV, against an overlap of 0.23 eV without spin–orbit coupling. A narrow gap or an overlap can change much with the method, and these results with it.", "Within 0.3 eV of their top, the valence bands have maxima at a point near k = (0.26, 0.26, 0) (4 valleys) and at a point near k = (0.1, 0.08, 0) (one valley, 0.27 eV lower). Here k is in the reciprocal axes of the conventional cell. Valleys with a barrier of under 15 meV between them count as one. Where two bands cross, the interpolation can make the crossing look like a valley.", "The sums count the calculated bands' states within 1.2 eV of the band edges, with BoltzTraP2's limit on the Fermi function's argument (fd._FD_XMAX) set to 60. For the second set, our script finds the mean squared velocity at each energy in bins of 0.005 meV, on up to eight randomly shifted k-meshes.", "BoltzTraP2 interpolated the bands from 1,164 k-points that symmetry leaves distinct, and misses further points near the edges by about 1 meV. The crystal's lattice planes lie up to 9.1 Å apart, so each k-point near a band edge was put on a line of 12 across the zone, at right angles to those planes. As a check, the sums were repeated with lines of half as many, and with a Fourier series that is smoother from one line to the next, and on a coarser mesh of the interpolated bands, each time with other random shifts. That changes the given tables of Seebeck coefficients and conductivities by 1% or less, with a coefficient's size taken as at least 86 μV/K and at most 500.", "If the real crystal has a gap, even HSE06 may leave it too narrow or closed, since the structure was relaxed without one, which can move the bonds that set it.", "The undoped values hang on the overlap, and the coefficient above all on the assumption that electrons and holes have the same relaxation time. At 300 K the two sets disagree even in its sign, so the bands alone don't settle it.", "The highest power factor is sought among the dopings of 10¹⁷ to 10²¹ per cm³ that give the coefficient the carriers' own sign, and leave the Fermi level within 0.5 eV of the overlap. At 300 and 600 K it is still rising at one of those limits. At 900 K there is no such doping. At 300 and 600 K its coefficient is under 100 μV/K in size, so the carriers' own conduction of heat would leave a poor thermoelectric."]}, "run_times": {"this_property": ["r²SCAN+SOC single point with band energies, 8 runs (18 atoms, 294 k-points): from 32 s (bands at 30 k-points) to 7.7 min (bands at 221 k-points) on 16 vCPUs, summing to 19 min.", "BoltzTraP2, band interpolation and Boltzmann transport, 4 runs (18 atoms, 14 bands): from 24 s to 65 s (both of those: 1,164 irreducible k-points) on 4 vCPUs (AMD EPYC), summing to 3.0 min.", "BoltzTraP2, band interpolation and search for valleys (18 atoms, 14 bands, 508 irreducible k-points): 14 s on 4 vCPUs (AMD EPYC).", "Together these used 5.3 vCPU-hours."]}}